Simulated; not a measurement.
{"series": "The ions of TaH₃₋ₙClₙ, in the gas", "what_changes": "the number of H ligands that Cl replaces, n", "about": "These values are gathered from the members' own records, and the series may have further members that aren't given here. A pair of members is compared in the methods that have both. The methods disagree on it if two put it in opposite orders, each by more than any stated margin, and it's otherwise too close to tell if one is within that margin. Signs are counted likewise. A percentage is null where the mean size is within the margin. Agreement between methods doesn't show that they're right.", "quantities": [{"quantity": "the vertical ionisation energy, in eV", "methods_and_checks": ["Single points in PySCF, in a triple-zeta basis with diffuse functions (quadruple zeta for CCSD(T)), on ωB97X-D3(BJ) structures, with a shared spin–orbit shift and, unless the value is vertical, zero-point energy. A member may never have been made. The check that follows covers only the members that are marked as within it. On 24 measured vertical ionisation energies of transition metals' compounds (d⁰ and d¹⁰ halides and oxides, metallocenes and two carbonyls), ωB97M-V is off by a mean of 0.22 eV (2.3%), which passes the limit of 5% that was set beforehand, as do its trends."], "members": [{"member": "TaH3", "ωB97M-V": 7.94, "PBE0-D3(BJ)": 7.99, "r²SCAN-D4": 8.02, "B2GP-PLYP-D3(BJ)": 7.89, "CCSD(T)": 7.9}, {"member": "TaH2Cl", "ωB97M-V": 8.07, "PBE0-D3(BJ)": 8.09, "r²SCAN-D4": 8.08, "B2GP-PLYP-D3(BJ)": 7.98, "CCSD(T)": 8.02}, {"member": "TaHCl2", "ωB97M-V": 8.1, "PBE0-D3(BJ)": 8.1, "r²SCAN-D4": 8.04, "B2GP-PLYP-D3(BJ)": 7.99, "CCSD(T)": 8.05}, {"member": "TaCl3", "note": "The methods disagree on the spin of TaCl3: the triplet is lower in PBE0-D3(BJ), by up to 0.03 eV. The relaxed TaCl3 is taken as the singlet in every method. In ωB97M-V, TaCl3 is a mixture of spins (⟨S²⟩ is 0.43, against 0.00 for a pure singlet), and no energy is corrected for that.", "ωB97M-V": 7.82, "PBE0-D3(BJ)": 7.65, "r²SCAN-D4": 7.6, "B2GP-PLYP-D3(BJ)": 7.61, "CCSD(T)": 7.68}], "agreement": {"margin": 0.05, "all methods": {"on_each_member's_sign": {"agree": 4, "disagree": 0}, "on_each_pair's_order": {"agree": 4, "disagree": 0, "too_close_to_tell": 2}}, "PBE0-D3(BJ) against ωB97M-V": {"on_each_member's_sign": {"agree": 4, "disagree": 0}, "on_each_pair's_order": {"agree": 5, "disagree": 0, "too_close_to_tell": 1}, "mean_difference": -0.025, "mean_absolute_difference_as_percent_of_the_mean_size": 0.8, "mean_absolute_difference_in_changes_between_members_as_percent_of_their_mean_size": 70.1}, "r²SCAN-D4 against ωB97M-V": {"on_each_member's_sign": {"agree": 4, "disagree": 0}, "on_each_pair's_order": {"agree": 4, "disagree": 0, "too_close_to_tell": 2}, "mean_difference": -0.0475, "mean_absolute_difference_as_percent_of_the_mean_size": 1.2, "mean_absolute_difference_in_changes_between_members_as_percent_of_their_mean_size": 100.0}, "B2GP-PLYP-D3(BJ) against ωB97M-V": {"on_each_member's_sign": {"agree": 4, "disagree": 0}, "on_each_pair's_order": {"agree": 5, "disagree": 0, "too_close_to_tell": 1}, "mean_difference": -0.115, "mean_absolute_difference_as_percent_of_the_mean_size": 1.4, "mean_absolute_difference_in_changes_between_members_as_percent_of_their_mean_size": 51.5}, "CCSD(T) against ωB97M-V": {"on_each_member's_sign": {"agree": 4, "disagree": 0}, "on_each_pair's_order": {"agree": 5, "disagree": 0, "too_close_to_tell": 1}, "mean_difference": -0.07, "mean_absolute_difference_as_percent_of_the_mean_size": 0.9, "mean_absolute_difference_in_changes_between_members_as_percent_of_their_mean_size": 30.9}}}, {"quantity": "the adiabatic ionisation energy, in eV", "methods_and_checks": ["Single points in PySCF, in a triple-zeta basis with diffuse functions (quadruple zeta for CCSD(T)), on ωB97X-D3(BJ) structures, with a shared spin–orbit shift and, unless the value is vertical, zero-point energy. A member may never have been made. Each ion has the lowest form that any start reached. Other isomers weren't searched for, and may lie lower. The check that follows covers only the members that are marked as within it. On 23 measured adiabatic ionisation energies of transition metals' compounds (small oxides, carbonyls, Cp compounds and three monofluorides), ωB97M-V is off by a mean of 0.22 eV (2.9%), which passes the limit of 5% that was set beforehand, as do its trends."], "members": [{"member": "TaH3", "ωB97M-V": 7.74, "PBE0-D3(BJ)": 7.8, "r²SCAN-D4": 7.82, "B2GP-PLYP-D3(BJ)": 7.71, "CCSD(T)": 7.76}, {"member": "TaH2Cl", "ωB97M-V": 7.76, "PBE0-D3(BJ)": 7.76, "r²SCAN-D4": 7.74, "B2GP-PLYP-D3(BJ)": 7.7, "CCSD(T)": 7.76}, {"member": "TaHCl2", "ωB97M-V": 7.83, "PBE0-D3(BJ)": 7.81, "r²SCAN-D4": 7.76, "B2GP-PLYP-D3(BJ)": 7.75, "CCSD(T)": 7.85}, {"member": "TaCl3", "note": "The methods disagree on the spin of TaCl3: the triplet is lower in PBE0-D3(BJ), by up to 0.03 eV. The relaxed TaCl3 is taken as the singlet in every method. In ωB97M-V, TaCl3 is a mixture of spins (⟨S²⟩ is 0.43, against 0.00 for a pure singlet), and no energy is corrected for that.", "ωB97M-V": 7.69, "PBE0-D3(BJ)": 7.52, "r²SCAN-D4": 7.49, "B2GP-PLYP-D3(BJ)": 7.5, "CCSD(T)": 7.59}], "agreement": {"margin": 0.05, "all methods": {"on_each_member's_sign": {"agree": 4, "disagree": 0}, "on_each_pair's_order": {"agree": 2, "disagree": 1, "too_close_to_tell": 3}}, "PBE0-D3(BJ) against ωB97M-V": {"on_each_member's_sign": {"agree": 4, "disagree": 0}, "on_each_pair's_order": {"agree": 2, "disagree": 0, "too_close_to_tell": 4}, "mean_difference": -0.0325, "mean_absolute_difference_as_percent_of_the_mean_size": 0.8, "mean_absolute_difference_in_changes_between_members_as_percent_of_their_mean_size": 161.4}, "r²SCAN-D4 against ωB97M-V": {"on_each_member's_sign": {"agree": 4, "disagree": 0}, "on_each_pair's_order": {"agree": 2, "disagree": 1, "too_close_to_tell": 3}, "mean_difference": -0.0525, "mean_absolute_difference_as_percent_of_the_mean_size": 1.2, "mean_absolute_difference_in_changes_between_members_as_percent_of_their_mean_size": 202.3}, "B2GP-PLYP-D3(BJ) against ωB97M-V": {"on_each_member's_sign": {"agree": 4, "disagree": 0}, "on_each_pair's_order": {"agree": 2, "disagree": 0, "too_close_to_tell": 4}, "mean_difference": -0.09, "mean_absolute_difference_as_percent_of_the_mean_size": 1.2, "mean_absolute_difference_in_changes_between_members_as_percent_of_their_mean_size": 113.6}, "CCSD(T) against ωB97M-V": {"on_each_member's_sign": {"agree": 4, "disagree": 0}, "on_each_pair's_order": {"agree": 4, "disagree": 0, "too_close_to_tell": 2}, "mean_difference": -0.015, "mean_absolute_difference_as_percent_of_the_mean_size": 0.5, "mean_absolute_difference_in_changes_between_members_as_percent_of_their_mean_size": 86.4}}}, {"quantity": "the adiabatic electron affinity, in eV", "methods_and_checks": ["Single points in PySCF, in a triple-zeta basis with diffuse functions (quadruple zeta for CCSD(T)), on ωB97X-D3(BJ) structures, with a shared spin–orbit shift and, unless the value is vertical, zero-point energy. A member may never have been made. Each ion has the lowest form that any start reached. Other isomers weren't searched for, and may lie lower. The check that follows covers only the members that are marked as within it. On 36 measured adiabatic electron affinities of transition metals' compounds (mostly oxides and carbonyls, with only two halides), ωB97M-V is off by a mean of 0.20 eV (9.8%), which passes the limit of 12% that was set beforehand, as do its trends."], "members": [{"member": "TaH3", "ωB97M-V": 0.85, "PBE0-D3(BJ)": 0.93, "r²SCAN-D4": 0.97, "B2GP-PLYP-D3(BJ)": 0.76, "CCSD(T)": 0.87}, {"member": "TaH2Cl", "note": "The doublet of TaH2Cl⁻ lies too close to its quartet to be sure of its spin.", "ωB97M-V": 1.03, "PBE0-D3(BJ)": 1.09, "r²SCAN-D4": 1.09, "B2GP-PLYP-D3(BJ)": 0.95, "CCSD(T)": 1.04}, {"member": "TaHCl2", "note": "The doublet of TaHCl2⁻ lies too close to its quartet to be sure of its spin.", "ωB97M-V": 1.09, "PBE0-D3(BJ)": 1.14, "r²SCAN-D4": 1.1, "B2GP-PLYP-D3(BJ)": 1.01, "CCSD(T)": 1.07}, {"member": "TaCl3", "note": "The methods disagree on the spin of TaCl3: the triplet is lower in PBE0-D3(BJ), by up to 0.03 eV. The relaxed TaCl3 is taken as the singlet in every method. In ωB97M-V, TaCl3 is a mixture of spins (⟨S²⟩ is 0.43, against 0.00 for a pure singlet), and no energy is corrected for that. Its own record has more doubts.", "ωB97M-V": 1.27, "PBE0-D3(BJ)": 1.42, "r²SCAN-D4": 1.28, "B2GP-PLYP-D3(BJ)": 1.24, "CCSD(T)": 1.3}], "agreement": {"margin": 0.05, "all methods": {"on_each_member's_sign": {"agree": 4, "disagree": 0}, "on_each_pair's_order": {"agree": 5, "disagree": 0, "too_close_to_tell": 1}}, "PBE0-D3(BJ) against ωB97M-V": {"on_each_member's_sign": {"agree": 4, "disagree": 0}, "on_each_pair's_order": {"agree": 5, "disagree": 0, "too_close_to_tell": 1}, "mean_difference": 0.085, "mean_absolute_difference_as_percent_of_the_mean_size": 8.0, "mean_absolute_difference_in_changes_between_members_as_percent_of_their_mean_size": 24.2}, "r²SCAN-D4 against ωB97M-V": {"on_each_member's_sign": {"agree": 4, "disagree": 0}, "on_each_pair's_order": {"agree": 5, "disagree": 0, "too_close_to_tell": 1}, "mean_difference": 0.05, "mean_absolute_difference_as_percent_of_the_mean_size": 4.7, "mean_absolute_difference_in_changes_between_members_as_percent_of_their_mean_size": 28.8}, "B2GP-PLYP-D3(BJ) against ωB97M-V": {"on_each_member's_sign": {"agree": 4, "disagree": 0}, "on_each_pair's_order": {"agree": 6, "disagree": 0}, "mean_difference": -0.07, "mean_absolute_difference_as_percent_of_the_mean_size": 6.6, "mean_absolute_difference_in_changes_between_members_as_percent_of_their_mean_size": 13.6}, "CCSD(T) against ωB97M-V": {"on_each_member's_sign": {"agree": 4, "disagree": 0}, "on_each_pair's_order": {"agree": 5, "disagree": 0, "too_close_to_tell": 1}, "mean_difference": 0.01, "mean_absolute_difference_as_percent_of_the_mean_size": 1.9, "mean_absolute_difference_in_changes_between_members_as_percent_of_their_mean_size": 12.1}}}, {"quantity": "the peak of the total cross section for ionisation by electrons, in Å²", "methods_and_checks": ["The binary-encounter-Bethe (BEB) model, on PySCF's Hartree–Fock orbitals with its threshold moved to DFT's ionisation energy, or on G₀W₀'s levels from ωB97X-D3(BJ). Both have core potentials beyond Ne. On 1 measured peak cross section of a transition metal's compound, BEB on Hartree–Fock's levels is off by 0.30 Å² (2.0%), but that is too few to judge."], "members": [{"member": "TaH3", "BEB on Hartree–Fock's levels": 7.0, "BEB on G₀W₀'s levels": 7.7}, {"member": "TaH2Cl", "BEB on Hartree–Fock's levels": 9.06, "BEB on G₀W₀'s levels": 10.1}, {"member": "TaHCl2", "BEB on Hartree–Fock's levels": 11.2, "BEB on G₀W₀'s levels": 12.6}, {"member": "TaCl3", "note": "The methods disagree on the spin of TaCl3: the triplet is lower in PBE0-D3(BJ), by up to 0.03 eV. The relaxed TaCl3 is taken as the singlet in every method. In ωB97M-V, TaCl3 is a mixture of spins (⟨S²⟩ is 0.43, against 0.00 for a pure singlet), and no energy is corrected for that.", "BEB on Hartree–Fock's levels": 13.6, "BEB on G₀W₀'s levels": 15.2}], "agreement": {"BEB on G₀W₀'s levels against BEB on Hartree–Fock's levels": {"on_each_member's_sign": {"agree": 4, "disagree": 0}, "on_each_pair's_order": {"agree": 6, "disagree": 0}, "mean_difference": 1.18, "mean_absolute_difference_as_percent_of_the_mean_size": 11.6, "mean_absolute_difference_in_changes_between_members_as_percent_of_their_mean_size": 13.9}}}, {"quantity": "the mean static electronic polarisability, in Å³", "methods_and_checks": ["ωB97M-V without its VV10 term, in PySCF, with all electrons in x2c-TZVPPall and diffuse functions. The polarisability is the electronic part alone, from the dipole in small static fields. The check that follows covers only the members that are marked as within it. On 16 measured polarisabilities (of hydrides, halides, three metallocenes and OsO4), ωB97M-V is off by a mean of 0.31 Å³ (3.6%), which passes the limit of 6% that was set beforehand, as do its trends."], "members": [{"member": "TaH3", "ωB97M-V": 8.15}, {"member": "TaH2Cl", "ωB97M-V": 9.52}, {"member": "TaHCl2", "ωB97M-V": 10.9}, {"member": "TaCl3", "note": "The methods disagree on the spin of TaCl3: the triplet is lower in PBE0-D3(BJ), by up to 0.03 eV. The relaxed TaCl3 is taken as the singlet in every method. In ωB97M-V, TaCl3 is a mixture of spins (⟨S²⟩ is 0.43, against 0.00 for a pure singlet), and no energy is corrected for that.", "ωB97M-V": 13.2}]}]}